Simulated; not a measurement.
{"formula": "Ba4ZnGa3", "space_group": "Pmm2", "property": "magnetic moments under pressure", "method": {"name": "r²SCAN, from cells of slightly less and more volume with the shape and atoms relaxed, at 0 K", "program": "dft", "known_error": "In our tests of r²SCAN on three strongly magnetic metals, the net moment's fall with pressure was within 12% of the measured one in two of them, but three times too small in YFe₂, and in 29 crystals whose d ln m/d ln V was 1 or more, another meta-GGA found no magnetic order in half, and typically differed by a factor of two in the rest."}, "caution": "Some of these results are doubtful; see the notes after them.", "structure": {"cell": {"a": 4.606, "b": 5.376, "c": 11.168}, "sites": [["Ba", "1a", 0, 0, 0], ["Ba", "1b", 0, 0.5, 0.4975], ["Ba", "1c", 0.5, 0, 0.7029], ["Ba", "1d", 0.5, 0.5, 0.2025], ["Zn", "1a", 0, 0, 0.3116], ["Ga", "1b", 0, 0.5, 0.8007], ["Ga", "1c", 0.5, 0, 0.3927], ["Ga", "1d", 0.5, 0.5, 0.9002]], "relaxed_in": "r²SCAN", "starting_structure": "a calculated one from the Alexandria database"}, "values": {"log_moment_slope_with_log_volume": 3.82, "hydrostatic_bulk_modulus_GPa": 24.9}, "ground_state": {"method": "r²SCAN", "program": "dft", "energy_above_hull_meV_per_atom": 31, "magnetic_order": "ferromagnetic", "kind_of_order_is_decided_in_this_method": false}, "notes_on_the_results": {"notes": ["With 2% less and more volume (steps of 0.02 in ln V), and the shape and atoms relaxed, in the same magnetic order, the pressure changes by +0.52 and −0.48 GPa, which is a bulk modulus of 24.9 GPa. Each 1% of volume changes a by 0.29%, b by 0.27% and c by 0.44%.", "The integral of the spin density's size, which is 0.11 μB per atom, changes by −7.75% when squeezed and by +7.54% when stretched, so d ln m/d ln V is 3.82. The net moment changes by −0.066 and +0.064 μB per formula unit.", "Its elastic constants didn't settle whether the structure is mechanically stable, and these results are for it with its symmetry kept.", "The remaining notes are on the crystal's structure and ground state.", "The magnetic order is undecided, since the lowest states are too close to rank with confidence. DFT often gives a metal weak moments that the real one lacks, so this one's may not be real."]}, "run_times": {"this_property": ["r²SCAN relaxation in a fixed cell, 8 runs (8 atoms, 336 k-points, spin-polarised): from 34 s (1 step) to 1.7 min (4 steps) on 16 vCPUs (AMD EPYC), summing to 8.2 min."]}}